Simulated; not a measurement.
{"formula": "BaZrP", "space_group": "P4/nmm", "property": "plasma frequency and Fermi velocity", "method": {"name": "r²SCAN+rVV10", "program": "The DFT code and BoltzTraP2 26.3.1", "known_error": "In our tests on 28 metals, its plasma frequencies missed the measured ones by 13% in the median and were mostly too high, most of all in the magnets Fe and FeSn, at 1.7 and 2.6 times the measured."}, "notes": ["BoltzTraP2 interpolated the bands from 1100 irreducible k-points. The sums over the Fermi surface are at 300 K, without spin–orbit coupling, averaged over magnetic domains. The plasma frequency is Drude's, unscreened. All electrons are taken to have one mean free path λ, which isn't calculated. Correlations that make electrons heavier are left out.", "These are the figures of the magnetic order that is given, and can change much with that order."], "values": {"plasma_frequency_eV": 2.04, "rms_fermi_velocity_1e5_m_per_s": 3.49, "resistivity_times_mean_free_path_1e-16_ohm_m2": 44.3, "lowest_plasma_frequency_eV": 1.7, "highest_plasma_frequency_eV": 2.2, "resistivity_times_mean_free_path_along_best_axis_1e-16_ohm_m2": 40.7, "resistivity_times_mean_free_path_along_worst_axis_1e-16_ohm_m2": 54.0}, "structure": {"origin_choice": 2, "cell": {"a": 4.209, "c": 10.605}, "sites": [["Ba", "2c", 0.25, 0.25, 0.3036], ["Zr", "2a", 0.75, 0.25, 0], ["P", "2c", 0.25, 0.25, 0.8376]], "relaxed_in": "r²SCAN+rVV10", "starting_structure": "a calculated one from the Alexandria database"}, "ground_state": {"method": "r²SCAN+rVV10", "program": "dft", "energy_above_hull_meV_per_atom": null, "magnetic_order": "antiferromagnetic"}, "notes_on_the_results": {"notes": ["The plasma frequency is 2.20 eV in the ab plane and 1.70 along c, with a root mean square of 2.04. On their own k-mesh, these sums have 0.41 states per eV and atom at the Fermi level.", "The resistivity times λ is 40.7 × 10⁻¹⁶ Ω m² in the ab plane and 54.0 along c, with a harmonic mean of 44.3.", "The remaining notes are on the crystal's structure and ground state.", "The spin density's absolute value adds up to 0.44 μB per formula unit, and the moments within atomic spheres, without their signs, to 0.14. Before it's relaxed, this state lies 1.4 meV per atom below the one without spin, and 1.4 on a finer k-mesh. DFT often gives a metal weak moments that the real one lacks, so this one's may not be real.", "The lowest ferrimagnetic state lies 1.1 meV per atom above this one, with the full k-points and before either is relaxed.", "The energy above the hull has no value, since the competing phases weren't searched for spins that no one atom holds, which could lower them too. The crystal's state without spin lies at least 101 meV per atom above the hull, by our list of measured and predicted phases in the same method, and perhaps much more."]}, "run_times": {"this_property": ["r²SCAN+rVV10 single point with band energies (12 atoms, 288 k-points, bands at 59 k-points, spin-polarised): 3.1 min on 4 vCPUs (Intel Xeon).", "r²SCAN+rVV10 single point with band energies, 7 runs (12 atoms, 288 k-points, spin-polarised): from 83 s (bands at 416 k-points) to 6.5 min (bands at 320 k-points) on 16 vCPUs (Intel Xeon), summing to 24 min.", "BoltzTraP2, band interpolation and Boltzmann transport, 4 runs (12 atoms, 14 bands): from 5 s (59 irreducible k-points) to 9 s (1,100 irreducible k-points) on 4 vCPUs, summing to 24 s.", "Together these used 6.6 vCPU-hours."]}}